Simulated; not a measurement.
{"material": "amorphous Al₀.₆Ba₀.₄O₁.₃ on Si", "family": "amorphous insulators on silicon, germanium and other cubic channels", "design": {"channel": "Si", "host": "Al", "guest": "Ba", "share": 0.4, "nitrogen": 0}, "what": "one cell of amorphous Al₀.₆Ba₀.₄O₁.₃", "formula": "Al28Ba19O61", "method": "Quenched from the melt with the learned potential PET-MAD, which also gave the vibrations, and relaxed with its cell in r²SCAN (our DFT code). The gap with vibrations is from one snapshot, so its difference from the gap at rest is noisy. A gap is at Γ. It passes over one filled level for every 20 anions, and up to as many empty ones that are spread over fewer than ten atoms. Our DFT code is version 0.2.0, and VASP is version 6.6.1, in our patched build r10. PET-MAD gives forces in two ways, as the gradient of its energy and by a quicker direct prediction, which needn't agree with it. This cell was quenched with the gradient, and the glasses in the method's own check against measurements with the direct forces. The optical permittivity is from r²SCAN in VASP.", "check_against_measurements": {"summary": "This method failed its check, against internal photoemission from one group on 12 channels and photoemission from seven groups on silicon. Between channels, a change in the insulator's conduction edge over the channel's valence edge was 0.68 eV off (root mean square), where 0.5 was allowed and predicting no change gives 0.70. A change of insulator was 0.69 eV off for electrons, against 0.64, and 0.87 for holes, against 0.92. Without silica, both were about twice as far off as predicting no change. Against internal photoemission, the conduction edges of insulators other than silica lay 0.5 eV too low on silicon, on average, and 0.5 eV too high on germanium. Barriers for holes were 0.7 eV too high on average, and Al₂O₃'s and HfO₂'s on silicon 0.9 to 2.3 eV too high. Nine of the alloy channels weren't compared, SiGe among them. The channel's gap, which the barrier for electrons subtracts, is unchecked, as are the density, the permittivity and the bonds.", "properties": {}}, "caveats": ["By our own rule, a cell is partly crystallised if its cations' strongest Bragg peak is over half a perfect crystal's. Glassy ones have 0.15 to 0.4 of it, and some lie between.", "The hybrid's gaps of these glasses can miss those of real films by about 2 eV either way. Silica's is 9.9 eV against a measured 8.9 (Afanas'ev and Stesmans, 2000)."], "quench_ps": 13.8, "partly_crystallised": false, "density_g_cm3": 4.07, "optical_permittivity_zz": 2.927, "gap_ev": {"r2scan": 3.468, "hse06": 4.361, "dielectric_dependent_pbe0": 5.865, "dielectric_dependent_pbe0_with_vibrations": 5.616}, "cations": {"Al": {"anions_around": 4.036, "median_bond_angstrom": 1.764}, "Ba": {"anions_around": 6.0, "median_bond_angstrom": 2.732}}, "largest_force_left_ev_angstrom": 0.042, "structure_from_learned_potential": {"lattice_angstrom": [[12.105, 0.0, 0.0], [0.0, 12.105, 0.0], [0.0, 0.0, 12.105]], "sites_fractional": [["Ba", 0.9645, 0.48, 0.5468], ["O", 0.9582, 0.8296, 0.2902], ["O", 0.1287, 0.3436, 0.6181], ["Al", 0.7089, 0.0476, 0.4202], ["Al", 0.285, 0.0152, 0.6203], ["Ba", 0.5116, 0.6993, 0.5616], ["O", 0.9019, 0.4297, 0.3356], ["Al", 0.8138, 0.4883, 0.2404], ["Al", 0.4003, 0.2902, 0.4269], ["O", 0.3786, 0.1573, 0.3693], ["Al", 0.4573, 0.406, 0.7182], ["O", 0.3112, 0.6751, 0.0878], ["Ba", 0.7951, 0.8459, 0.1687], ["Al", 0.8569, 0.5578, 0.7946], ["Al", 0.3031, 0.8663, 0.4061], ["Al", 0.1532, 0.2387, 0.5178], ["Ba", 0.1061, 0.8055, 0.6952], ["Ba", 0.6205, 0.2025, 0.2164], ["Al", 0.9075, 0.1915, 0.4896], ["O", 0.772, 0.9957, 0.7548], ["O", 0.9193, 0.8931, 0.0069], ["O", 0.9947, 0.9701, 0.7913], ["O", 0.4865, 0.359, 0.337], ["Al", 0.4673, 0.9738, 0.0395], ["O", 0.0854, 0.6403, 0.3056], ["O", 0.9147, 0.8608, 0.6122], ["Al", 0.1131, 0.1941, 0.0065], ["O", 0.8422, 0.6572, 0.6924], ["O", 0.3629, 0.8069, 0.8248], ["O", 0.4477, 0.2652, 0.7682], ["O", 0.2582, 0.4631, 0.0415], ["O", 0.9494, 0.6874, 0.4857], ["O", 0.1957, 0.1192, 0.579], ["O", 0.5867, 0.5675, 0.3855], ["Al", 0.5072, 0.8268, 0.8214], ["O", 0.8155, 0.6363, 0.2953], ["Ba", 0.0962, 0.3879, 0.2824], ["O", 0.4692, 0.2992, 0.5596], ["O", 0.496, 0.1151, 0.059], ["Al", 0.3193, 0.5429, 0.1485], ["O", 0.6798, 0.4289, 0.2413], ["Ba", 0.9133, 0.1189, 0.1619], ["O", 0.3286, 0.4607, 0.6777], ["Ba", 0.6475, 0.1139, 0.9063], ["Al", 0.2758, 0.9119, 0.8797], ["Ba", 0.286, 0.0853, 0.1787], ["O", 0.2628, 0.3295, 0.4621], ["Ba", 0.5228, 0.7103, 0.0907], ["O", 0.568, 0.8829, 0.7037], ["Al", 0.6573, 0.9906, 0.6611], ["O", 0.4479, 0.9276, 0.3997], ["O", 0.5519, 0.9047, 0.9396], ["Al", 0.4626, 0.069, 0.4462], ["O", 0.6151, 0.1286, 0.6863], ["O", 0.2167, 0.9277, 0.3086], ["Ba", 0.8891, 0.2452, 0.7621], ["O", 0.5741, 0.491, 0.6743], ["O", 0.144, 0.8516, 0.9077], ["O", 0.2626, 0.998, 0.7617], ["O", 0.7252, 0.6946, 0.0418], ["O", 0.0794, 0.0531, 0.0194], ["O", 0.7274, 0.531, 0.8703], ["Al", 0.5456, 0.4761, 0.2768], ["O", 0.2523, 0.8982, 0.542], ["O", 0.8565, 0.4962, 0.1009], ["O", 0.4808, 0.9103, 0.1686], ["Ba", 0.4194, 0.3253, 0.0085], ["O", 0.8308, 0.1209, 0.3864], ["Al", 0.5937, 0.5488, 0.8107], ["Al", 0.5513, 0.8985, 0.2924], ["Al", 0.9554, 0.6942, 0.3423], ["Ba", 0.0382, 0.9642, 0.434], ["O", 0.0603, 0.2613, 0.1236], ["O", 0.3287, 0.9555, 0.0053], ["Al", 0.2359, 0.4336, 0.5709], ["Ba", 0.7859, 0.8072, 0.8629], ["O", 0.0528, 0.2559, 0.8901], ["Al", 0.8981, 0.9859, 0.6834], ["O", 0.6658, 0.9878, 0.293], ["Al", 0.8443, 0.7385, 0.5706], ["O", 0.711, 0.9626, 0.5327], ["O", 0.2687, 0.5218, 0.2807], ["O", 0.3091, 0.7236, 0.4019], ["Al", 0.0298, 0.9474, 0.9317], ["Ba", 0.3159, 0.6049, 0.8817], ["O", 0.4658, 0.5115, 0.1601], ["Al", 0.2145, 0.6156, 0.3766], ["O", 0.1824, 0.5475, 0.5034], ["O", 0.7556, 0.1707, 0.0617], ["Ba", 0.2265, 0.2185, 0.7804], ["O", 0.5915, 0.1342, 0.4379], ["O", 0.6121, 0.7681, 0.292], ["O", 0.5541, 0.6876, 0.8252], ["O", 0.0419, 0.2163, 0.429], ["Ba", 0.1489, 0.7991, 0.1453], ["O", 0.8464, 0.3009, 0.5578], ["O", 0.9133, 0.6198, 0.9145], ["O", 0.4796, 0.4694, 0.859], ["Al", 0.6886, 0.6708, 0.3676], ["Al", 0.4909, 0.1868, 0.6516], ["Al", 0.7997, 0.582, 0.001], ["O", 0.9303, 0.4428, 0.763], ["O", 0.4175, 0.0729, 0.5882], ["O", 0.2557, 0.2069, 0.9961], ["Ba", 0.6644, 0.3743, 0.4928], ["O", 0.7182, 0.7146, 0.5022], ["O", 0.9355, 0.095, 0.5975], ["Ba", 0.0389, 0.4441, 0.9816]]}, "structure_after_r2scan": {"lattice_angstrom": [[11.979, -0.422, -0.122], [-0.422, 12.42, -0.179], [-0.122, -0.179, 11.92]], "sites_fractional": [["Ba", 0.9721, 0.4794, 0.5511], ["O", 0.9679, 0.819, 0.2963], ["O", 0.1308, 0.3395, 0.6115], ["Al", 0.7016, 0.0439, 0.4181], ["Al", 0.2838, 0.0166, 0.6196], ["Ba", 0.5146, 0.7508, 0.5425], ["O", 0.8803, 0.4302, 0.3422], ["Al", 0.8047, 0.4917, 0.2401], ["Al", 0.4034, 0.281, 0.4262], ["O", 0.3772, 0.1481, 0.3724], ["Al", 0.4672, 0.4026, 0.7153], ["O", 0.3098, 0.665, 0.076], ["Ba", 0.7998, 0.847, 0.1863], ["Al", 0.8692, 0.5741, 0.8015], ["Al", 0.2958, 0.8674, 0.3993], ["Al", 0.1566, 0.2325, 0.5153], ["Ba", 0.0947, 0.8062, 0.6983], ["Ba", 0.6318, 0.2065, 0.22], ["Al", 0.9096, 0.1858, 0.4934], ["O", 0.7702, 0.9948, 0.75], ["O", 0.9129, 0.9096, 0.017], ["O", 0.9896, 0.9633, 0.7961], ["O", 0.4831, 0.3505, 0.3299], ["Al", 0.4679, 0.9602, 0.0516], ["O", 0.0774, 0.6274, 0.3081], ["O", 0.9122, 0.8729, 0.5983], ["Al", 0.1156, 0.2044, 0.0065], ["O", 0.8669, 0.6769, 0.7049], ["O", 0.3518, 0.8033, 0.8242], ["O", 0.4565, 0.2673, 0.7711], ["O", 0.2563, 0.4567, 0.0188], ["O", 0.9579, 0.6851, 0.495], ["O", 0.1992, 0.1186, 0.5776], ["O", 0.5834, 0.5613, 0.3821], ["Al", 0.4991, 0.824, 0.8249], ["O", 0.811, 0.6348, 0.301], ["Ba", 0.0797, 0.386, 0.2913], ["O", 0.4779, 0.2954, 0.56], ["O", 0.5028, 0.099, 0.0767], ["Al", 0.311, 0.5368, 0.1349], ["O", 0.6678, 0.4311, 0.2248], ["Ba", 0.9152, 0.1131, 0.1567], ["O", 0.338, 0.4506, 0.6738], ["Ba", 0.6419, 0.1033, 0.9123], ["Al", 0.2729, 0.9098, 0.8792], ["Ba", 0.284, 0.0885, 0.1705], ["O", 0.2678, 0.3221, 0.4571], ["Ba", 0.5256, 0.6993, 0.0892], ["O", 0.5547, 0.8933, 0.7118], ["Al", 0.6493, 0.9957, 0.6622], ["O", 0.4454, 0.9263, 0.4005], ["O", 0.5508, 0.8958, 0.9491], ["Al", 0.4643, 0.0676, 0.4458], ["O", 0.6224, 0.1333, 0.6908], ["O", 0.2157, 0.9257, 0.2983], ["Ba", 0.8763, 0.2536, 0.7619], ["O", 0.5906, 0.4829, 0.6767], ["O", 0.1355, 0.8585, 0.9135], ["O", 0.2616, 0.9948, 0.7619], ["O", 0.7343, 0.7005, 0.0507], ["O", 0.0834, 0.0647, 0.0207], ["O", 0.7337, 0.5541, 0.8704], ["Al", 0.5375, 0.4701, 0.2719], ["O", 0.245, 0.9022, 0.5351], ["O", 0.8569, 0.505, 0.1039], ["O", 0.4732, 0.8831, 0.1702], ["Ba", 0.4309, 0.3347, 0.0079], ["O", 0.8333, 0.1054, 0.3905], ["Al", 0.5981, 0.5588, 0.8063], ["Al", 0.5472, 0.8904, 0.2946], ["Al", 0.9575, 0.6892, 0.3484], ["Ba", 0.0447, 0.9699, 0.4303], ["O", 0.0602, 0.2661, 0.1246], ["O", 0.3283, 0.9526, 0.0085], ["Al", 0.2432, 0.4275, 0.5631], ["Ba", 0.7821, 0.8146, 0.8682], ["O", 0.053, 0.2579, 0.8875], ["Al", 0.8997, 0.9889, 0.6847], ["O", 0.6607, 0.9852, 0.2858], ["Al", 0.8532, 0.7395, 0.5741], ["O", 0.6727, 0.9557, 0.5252], ["O", 0.2546, 0.5206, 0.2665], ["O", 0.3018, 0.728, 0.3937], ["Al", 0.0292, 0.953, 0.9385], ["Ba", 0.3126, 0.5929, 0.8629], ["O", 0.4554, 0.5068, 0.1569], ["Al", 0.2122, 0.6111, 0.3704], ["O", 0.1919, 0.5362, 0.4958], ["O", 0.7633, 0.1786, 0.0575], ["Ba", 0.2264, 0.2199, 0.7805], ["O", 0.5962, 0.1361, 0.4334], ["O", 0.6089, 0.7678, 0.3126], ["O", 0.552, 0.6924, 0.8175], ["O", 0.0422, 0.206, 0.4244], ["Ba", 0.1552, 0.786, 0.1394], ["O", 0.8514, 0.2966, 0.5539], ["O", 0.9299, 0.6301, 0.9281], ["O", 0.4838, 0.477, 0.8579], ["Al", 0.6861, 0.6667, 0.3732], ["Al", 0.4995, 0.1896, 0.6544], ["Al", 0.8097, 0.5952, 0.0081], ["O", 0.9298, 0.4579, 0.7648], ["O", 0.4213, 0.0732, 0.5901], ["O", 0.2609, 0.214, 0.997], ["Ba", 0.6727, 0.3866, 0.491], ["O", 0.7225, 0.7095, 0.511], ["O", 0.937, 0.1027, 0.6085], ["Ba", 0.034, 0.4433, 0.9851]]}, "run_times": ["r²SCAN and HSE06 on the channel's crystal in our DFT code (8 atoms): 26 s on 16 vCPUs (Intel Xeon).", "melt and quench of the insulator on the channel with PET-MAD, 10 runs (219 atoms): 889 to 1,910 s each on 16 vCPUs (AMD EPYC, Intel Xeon).", "r²SCAN relaxation of the stack in our DFT code, 10 runs (219 atoms): 110 to 265 s each on 16 vCPUs (AMD EPYC, Intel Xeon).", "melt, quench and vibrations of the glass with PET-MAD, on its energy's gradient, 6 runs (108 atoms): 2,644 to 2,872 s each on 4 vCPUs (AMD EPYC, Intel Xeon).", "r²SCAN relaxation of the glass in our DFT code, 6 runs (108 atoms): 185 to 765 s each on 16 vCPUs (AMD EPYC, Intel Xeon).", "levels of the glass in our DFT code, once with HSE06 and twice with dielectric-dependent PBE0, 6 runs (108 atoms): 205 to 358 s each on 16 vCPUs (AMD EPYC, Intel Xeon)."]}